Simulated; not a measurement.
{"formula": "Sr3GaSb3", "space_group": "P2_1/c", "property": "effective masses", "method": {"name": "r²SCAN+rVV10 without spin–orbit coupling or phonons, as the bare bands' conductivity masses, averaged over each edge's carriers at 300 K", "program": "The DFT code and BoltzTraP2 26.3.1", "known_error": "In our tests against HSE06 with spin–orbit coupling, r²SCAN's mean masses were 8% off for the electrons of 12 semiconductors and 13% off for the holes of nine, which were mostly too light."}, "notes": ["A carrier's mass is the harmonic mean over directions.", "The distance to the next band is the least at one k-point, among the states within 0.1 eV of the edge.", "Spin–orbit coupling on its heavy atoms can change the masses markedly.", "Coordinates of k are in the reciprocal axes of the conventional cell.", "The remaining notes are on the crystal's structure and ground state.", "Without spin–orbit coupling, a narrow gap in r²SCAN+rVV10 of a compound of Sb, Te, Hg or Tl can be too wide as well as too narrow.", "With spin–orbit coupling a gap in r²SCAN+rVV10 is usually too narrow, so it needn't be nearer the real one than the gap without."], "caution": "The crystal's structure or ground state is in some doubt; see the notes after the results.", "values": {"electron_mass_mₑ": 0.64, "electron_masses_by_direction_mₑ": {"at 7° from c": 0.46, "along b": 0.77, "at 7° from the normal to the bc plane": 0.82}, "electron_density_of_states_mass_mₑ": 1.2, "effective_density_of_conduction_states_at_300_K_per_cm3": 3.1e+19, "conduction_bottom_at": "near k = (0, 0.36, 0)", "distance_to_the_next_conduction_band_eV": 0.0, "hole_mass_mₑ": 0.42, "hole_masses_by_direction_mₑ": {"at 14° from c": 0.25, "at 14° from the normal to the bc plane": 0.62, "along b": 0.63}, "hole_density_of_states_mass_mₑ": 0.43, "effective_density_of_valence_states_at_300_K_per_cm3": 7e+18, "valence_top_at": "Γ", "distance_to_the_next_valence_band_eV": 0.02}, "structure": {"cell": {"a": 11.739, "b": 14.505, "c": 13.486, "beta": 124.99}, "sites": [["Sr", "4e", 0.079, 0.0674, 0.1644], ["Sr", "4e", 0.1366, 0.7496, 0.6588], ["Sr", "4e", 0.139, 0.0711, 0.6817], ["Sr", "4e", 0.3517, 0.5756, 0.0242], ["Sr", "4e", 0.381, 0.5953, 0.5382], ["Sr", "4e", 0.4029, 0.2174, 0.5906], ["Ga", "4e", 0.1289, 0.2451, 0.3215], ["Ga", "4e", 0.3717, 0.0909, 0.1885], ["Sb", "4e", 0.1101, 0.7414, 0.8996], ["Sb", "4e", 0.1147, 0.0905, 0.426], ["Sb", "4e", 0.1547, 0.0994, 0.9492], ["Sb", "4e", 0.3513, 0.5673, 0.7747], ["Sb", "4e", 0.3659, 0.2377, 0.3197], ["Sb", "4e", 0.3913, 0.5931, 0.2959]], "relaxed_in": "r²SCAN+rVV10", "starting_structure": "a measured one from the Crystallography Open Database"}, "ground_state": {"method": "r²SCAN+rVV10", "program": "dft", "energy_above_hull_meV_per_atom": 0, "magnetic_order": "none"}, "notes_on_the_results": {"notes": ["The remaining notes are on the crystal's structure and ground state.", "The ground state's band edges weren't searched for again with spin–orbit coupling, so its gap with that may be too wide."]}, "run_times": {"this_property": ["r²SCAN+rVV10 single point with band energies, 7 runs (56 atoms, 16 k-points): from 32 s (bands at 1 k-point) to 12 min (bands at 320 k-points) on 16 vCPUs (AMD EPYC), summing to 45 min.", "BoltzTraP2, band interpolation and Boltzmann transport (56 atoms, 9 bands, 610 irreducible k-points): 9 s on 4 vCPUs (Intel Xeon).", "Together these used 12 vCPU-hours."]}}